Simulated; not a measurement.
{"formula": "WTe2", "space_group": "P-6m2", "property": "phonon spectrum", "method": {"name": "harmonic phonons by finite displacements in r²SCAN+rVV10", "program": "The DFT code for the forces and phonopy 4.13 for the interpolation, with our own scripts for the force constants and sums", "known_error": "In our tests of r²SCAN on insulators without moments, the highest optical frequency at Γ, without any longitudinal shift, was typically 1.3% from the measured one (91 crystals) and the entropy at 298 K 1.2% (62), with nine in ten within about 6 and 4%, but one soft polar mode was 30% too low."}, "notes": ["The force constants are from frozen waves at 4 distinct wavevectors, on a superlattice that is at least 7 Å across.", "The LO–TO splitting is from Born charges and ε∞ found by perturbation theory with r²SCAN.", "The sums over the modes are given whether or not the crystal survives to each temperature, and leave out anharmonicity and thermal expansion.", "An instability between the calculated wavevectors could be missed, as could a weak one to a uniform strain.", "The Debye temperature is that of a Debye spectrum with the same mean frequency, and can lie far from the usual one, which rests on the sound waves.", "The dispersion's lines are in the reciprocal axes of the conventional cell, and run from Γ up to the wave that doubles the primitive cell. A point with * is interpolated, which is least sure for the lowest branches, and can make a real mode imaginary. At ζ = 0 the longitudinal modes have their shift for that direction. On a superlattice under 10 Å across, a low mode with * can be off by half or more, as one was in our test of HfVGe.", "The values leave out spin–orbit coupling.", "The remaining notes are on the crystal's structure and ground state.", "Without spin–orbit coupling, a narrow gap in r²SCAN+rVV10 of a compound of Sb, Te, Hg or Tl can be too wide as well as too narrow.", "With spin–orbit coupling a gap in r²SCAN+rVV10 is usually too narrow, so it needn't be nearer the real one than the gap without."], "caution": "Some of these results are doubtful; see the notes after them.", "structure": {"cell": {"a": 3.543, "c": 28.902}, "sites": [["W", "1a", 0, 0, 0], ["W", "1d", "1/3", "2/3", 0.5], ["W", "2g", 0, 0, 0.2526], ["Te", "2g", 0, 0, 0.4378], ["Te", "2h", "1/3", "2/3", 0.0622], ["Te", "2i", "2/3", "1/3", 0.1904], ["Te", "2i", "2/3", "1/3", 0.3148]], "relaxed_in": "r²SCAN+rVV10", "starting_structure": "a calculated one from the Open Quantum Materials Database"}, "values": {"has_imaginary_modes": null, "highest_frequency_cm-1": 248, "optical_frequencies_at_gamma_cm-1": [9, 9, 11, 11, 17, 17, 20, 21, 29, 123, 123, 123, 123, 124, 124, 124, 124, 181, 182, 182, 184, 200, 200, 200, 200, 200, 200, 200, 200, 245, 247, 247, 248], "frequencies_at_zone_boundary_cm-1": {"A": [5, 5, 6, 6, 11, 11, 12, 12, 17, 17, 26, 28, 123, 123, 123, 123, 124, 124, 124, 124, 181, 181, 183, 184, 200, 200, 200, 200, 200, 200, 200, 200, 247, 247, 247, 248], "M": [71, 72, 72, 74, 81, 82, 82, 83, 97, 99, 100, 102, 139, 139, 140, 140, 156, 157, 157, 158, 172, 172, 172, 173, 196, 196, 196, 196, 208, 208, 208, 209, 213, 213, 213, 213], "L": [71, 71, 73, 74, 81, 82, 82, 83, 98, 98, 100, 101, 139, 139, 140, 140, 156, 156, 158, 158, 172, 172, 172, 173, 196, 196, 196, 196, 208, 208, 208, 208, 213, 213, 213, 213]}, "dispersion_cm-1": {"(ζ, 0, 0)": {"ζ = 0": [0, 0, 0, 9, 9, 11, 11, 17, 17, 20, 21, 29, 123, 123, 123, 123, 124, 124, 124, 124, 181, 182, 182, 184, 200, 200, 200, 200, 200, 200, 200, 205, 245, 247, 247, 248], "ζ = 1/4*": [49, 51, 51, 53, 59, 61, 61, 63, 72, 73, 73, 74, 131, 132, 132, 133, 147, 148, 148, 150, 165, 166, 166, 167, 198, 198, 198, 198, 210, 211, 211, 212, 228, 229, 229, 229], "ζ = 1/2": [71, 72, 72, 74, 81, 82, 82, 83, 97, 99, 100, 102, 139, 139, 140, 140, 156, 157, 157, 158, 172, 172, 172, 173, 196, 196, 196, 196, 208, 208, 208, 209, 213, 213, 213, 213]}, "(ζ, ζ, 0)": {"ζ = 0": [0, 0, 0, 9, 9, 11, 11, 17, 17, 20, 21, 29, 123, 123, 123, 123, 124, 124, 124, 124, 181, 182, 182, 184, 200, 200, 200, 200, 200, 200, 200, 205, 245, 247, 247, 248], "ζ = 1/3*": [80, 80, 80, 80, 100, 101, 102, 102, 102, 103, 103, 103, 149, 149, 150, 150, 154, 155, 155, 156, 157, 158, 158, 159, 195, 195, 195, 195, 209, 209, 209, 209, 211, 211, 211, 212], "ζ = 1/2": [71, 72, 72, 74, 81, 82, 82, 83, 97, 99, 100, 102, 139, 139, 140, 140, 156, 157, 157, 158, 172, 172, 172, 173, 196, 196, 196, 196, 208, 208, 208, 209, 213, 213, 213, 213]}, "(0, 0, ζ)": {"ζ = 0": [0, 0, 0, 9, 9, 11, 11, 17, 17, 20, 21, 29, 123, 123, 123, 123, 124, 124, 124, 124, 181, 182, 182, 184, 200, 200, 200, 200, 200, 200, 200, 200, 246, 247, 247, 248], "ζ = 1/4*": [3, 3, 6, 8, 8, 12, 12, 16, 17, 17, 24, 29, 123, 123, 123, 123, 124, 124, 124, 124, 181, 182, 183, 184, 200, 200, 200, 200, 200, 200, 200, 200, 247, 247, 247, 248], "ζ = 1/2": [5, 5, 6, 6, 11, 11, 12, 12, 17, 17, 26, 28, 123, 123, 123, 123, 124, 124, 124, 124, 181, 181, 183, 184, 200, 200, 200, 200, 200, 200, 200, 200, 247, 247, 247, 248]}}, "density_of_states": {"bin_width_cm-1": 20, "percent_of_modes": [0, 2, 5, 12, 13, 1, 8, 15, 11, 11, 18, 4, 1]}, "mean_frequency_cm-1": 145, "mean_frequency_by_element_cm-1": {"W": 147, "Te": 144}, "debye_temperature_of_the_mean_frequency_K": 278, "widest_gap_cm-1": 20, "branch_groups": [{"branches": 12, "range_cm-1": [0, 103], "kinetic_energy_percent": {"Te": 54, "W": 46}}, {"branches": 12, "range_cm-1": [123, 184], "kinetic_energy_percent": {"Te": 99}}, {"branches": 12, "range_cm-1": [194, 248], "kinetic_energy_percent": {"W": 53, "Te": 47}}], "zero_point_energy_meV_per_atom": 26.9, "vibrational_free_energy_meV_per_atom": {"50 K": 26, "100 K": 21, "200 K": -1, "298 K": -34, "600 K": -180, "1000 K": -433}, "vibrational_entropy_J_per_K_mol_atoms": {"50 K": 4.8, "100 K": 13.8, "200 K": 27.9, "298 K": 37.2, "600 K": 54.2, "1000 K": 66.8}, "isochoric_heat_capacity_J_per_K_mol_atoms": {"50 K": 8.6, "100 K": 17.3, "200 K": 22.5, "298 K": 23.8, "600 K": 24.7, "1000 K": 24.8}, "isochoric_specific_heat_at_298_K_J_per_g_K": 0.163, "mean_on_site_force_constant_N_per_m": {"W": 284, "Te": 175}, "rms_displacement_along_one_axis_at_298_K_Å": null, "rms_displacement_along_one_axis_at_0_K_Å": null, "rms_displacement_by_axis_at_298_K_Å": null}, "measured": ["Measured on WTe2 (Pmn21): Debye temperature 134 K (from the heat capacity).", "Measured on WTe2 (Pmn21): standard entropy 132.7 J/(mol K), or 44.23 J/(K·mol of atoms) (298.15 K, adiabatic calorimetry).", "Measured on WTe2 (Pmn21): standard entropy 132.7 J/(mol K) (298.15 K, adiabatic calorimetry)."], "ground_state": {"method": "r²SCAN+rVV10", "program": "dft", "energy_above_hull_meV_per_atom": 40, "magnetic_order": "none"}, "notes_on_the_results": {"notes": ["The mode of 5 cm⁻¹ at A is within the calculation's noise of zero, and so might be imaginary.", "The optical frequencies at Γ are without the shift of the longitudinal modes, which takes none above the highest.", "The zone's boundary is listed only where a wave doubles the cell. The softest mode there has 58% of its kinetic energy on Te and 42% on W, and moves the atoms mostly perpendicular to c.", "A mode at Γ or on the zone's boundary is too soft, beside the calculation's noise, to be sure of its frequency or that it's real, so the displacements are unsettled and may be far off, and the sums at 50 to 200 K are less sure than the rest.", "The remaining notes are on the crystal's structure and ground state.", "The crystal lies 40 meV per atom above another structure of this formula, one from the Materials Project in space group Pmn2_1."]}, "run_times": {"this_property": ["r²SCAN+rVV10 single point (12 atoms, 200 k-points): 36 s on 4 vCPUs (AMD EPYC).", "r²SCAN+rVV10 single point, 44 runs: from 18 s (12 atoms, 200 k-points) to 72 s (24 atoms, 100 k-points) on 16 vCPUs (AMD EPYC), summing to 34 min.", "r²SCAN DFPT permittivity and Born charges with their ground state (12 atoms, 162 k-points, further k-points of its own for the field's response): 62 s on 16 vCPUs (AMD EPYC).", "phonopy, phonon spectrum and thermal properties from given force constants (12 atoms): 3 s on 4 vCPUs (Intel Xeon).", "phonopy, phonon density of states from given force constants (12 atoms): 2 s on 4 vCPUs (Intel Xeon).", "phonopy, phonon dispersion from given force constants (12 atoms): 1 s on 4 vCPUs (Intel Xeon).", "Together these used 9.4 vCPU-hours."]}}